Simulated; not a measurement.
{"formula": "AlCrSbO6", "space_group": "P4_2nm", "property": "altermagnetism and spin splitting", "method": {"name": "r²SCAN+U (U = 1 eV on Cr)", "program": "dft", "known_error": "Its classing of a given order agreed with a second analysis for all 137 antiferromagnets in our tests, so it is as sure as the calculated order and structure."}, "notes": ["The values leave out spin–orbit coupling.", "The remaining notes are on the crystal's structure and ground state.", "r²SCAN+U can choose the wrong magnetic order, or give one to a crystal that really has none."], "structure": {"cell": {"a": 4.482, "c": 8.913}, "sites": [["Al", "2a", 0, 0, 0], ["Cr", "2a", 0, 0, 0.3313], ["Sb", "2a", 0, 0, 0.6642], ["O", "4c", 0.1893, 0.1893, 0.1632], ["O", "4c", 0.1998, 0.1998, 0.8365], ["O", "4c", 0.2001, 0.2001, 0.494]], "relaxed_in": "r²SCAN+U (U = 1 eV on Cr)", "starting_structure": "a calculated one from the Alexandria database"}, "values": {"is_altermagnet": false, "largest_spin_moment_within_a_sphere_μB": 1.76, "best_other_order_less_best_altermagnet_meV_per_magnetic_atom": -8.4}, "ground_state": {"method": "r²SCAN+U", "program": "dft", "energy_above_hull_meV_per_atom": 21, "magnetic_order": "antiferromagnetic"}, "notes_on_the_results": {"notes": ["In the calculated order, spins are opposed in all of the Cr–Cr pairs at 4.48 Å and in half at 5.47 Å. The real crystal's pattern can be another.", "It isn't an altermagnet, since a translation takes one spin's atoms to the other's, which makes the two spins' bands the same at every k-point. Of the orders that were searched, the best altermagnet lies 8.4 meV per Cr higher. That compares the best order of each sort on the structure and k-points of the search's rougher runs, and so leaves out what each gains by relaxing.", "The remaining notes are on the crystal's structure and ground state.", "In our tests on oxides of tetravalent or pentavalent Cr, so narrow a gap in r²SCAN with a U was typically a quarter of HSE06's. So it may be several times too narrow, though the only one that we could set against measurement was too wide."]}}